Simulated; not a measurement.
{"formula": "LaPdCuSn2", "space_group": "P2_1/m", "property": "plasma frequency and Fermi velocity", "method": {"name": "r²SCAN", "program": "The DFT code and BoltzTraP2 26.3.1", "known_error": "In our tests on 28 metals, its plasma frequencies missed the measured ones by 13% in the median and were mostly too high, most of all in the magnets Fe and FeSn, at 1.7 and 2.6 times the measured."}, "notes": ["BoltzTraP2 interpolated the bands from 1911 irreducible k-points. The sums over the Fermi surface are at 300 K, without spin–orbit coupling. The plasma frequency is Drude's, unscreened. All electrons are taken to have one mean free path λ, which isn't calculated. Correlations that make electrons heavier are left out."], "structure": {"cell": {"a": 4.536, "b": 4.499, "c": 10.845, "beta": 91.06}, "sites": [["La", "2e", 0.2379, 0.25, 0.2375], ["Pd", "2e", 0.2529, 0.25, 0.6347], ["Cu", "2e", 0.7957, 0.25, 0.9999], ["Sn", "2e", 0.2842, 0.25, 0.8785], ["Sn", "2e", 0.7485, 0.25, 0.5006]], "relaxed_in": "r²SCAN", "starting_structure": "a calculated one from the Open Quantum Materials Database"}, "values": {"plasma_frequency_eV": 4.85, "rms_fermi_velocity_1e5_m_per_s": 6.67, "resistivity_times_mean_free_path_1e-16_ohm_m2": 14.8, "lowest_plasma_frequency_eV": 3.86, "highest_plasma_frequency_eV": 5.32, "resistivity_times_mean_free_path_along_best_axis_1e-16_ohm_m2": 12.3, "resistivity_times_mean_free_path_along_worst_axis_1e-16_ohm_m2": 23.4}, "ground_state": {"method": "r²SCAN", "program": "dft", "energy_above_hull_meV_per_atom": 0, "magnetic_order": "none"}, "notes_on_the_results": {"notes": ["The plasma frequency is 5.32 eV along b, 5.22 normal to the bc plane and 3.86 along c, with a root mean square of 4.85. On their own k-mesh, these sums have 0.45 states per eV and atom at the Fermi level.", "The resistivity times λ is 12.3 × 10⁻¹⁶ Ω m² along b, 12.8 normal to the bc plane and 23.4 along c, with a harmonic mean of 14.8."]}, "run_times": {"this_property": ["r²SCAN single point with band energies, 8 runs (10 atoms, 196 k-points): from 10 s (bands at 99 k-points) to 40 s (bands at 955 k-points) on 16 vCPUs (AMD EPYC), summing to 3.2 min.", "BoltzTraP2, band interpolation and Boltzmann transport, 4 runs (10 atoms, 6 bands): from 5 s (99 irreducible k-points) to 17 s (1,911 irreducible k-points) on 4 vCPUs (Intel Xeon), summing to 34 s.", "Together these used 54 vCPU-minutes."]}}